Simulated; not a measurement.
{"formula": "Ca2TiRh5Si2", "space_group": "P4/mbm", "property": "orbital make-up of the electronic states", "method": {"name": "r²SCAN, with Löwdin's projections of the states", "program": "our DFT code", "known_error": "In our tests on 61 crystals, our DFT code and VASP agreed within 0.05 eV on a centre and 1 point on a share nine times in ten, but another choice of orbitals often changes a share by 10 to 60% of itself, and typically moves a centre by 0.1 eV, or by 0.3 for an early metal's d and 0.7 for a metal's p."}, "notes": ["Our DFT code projects the states on free atoms' orbitals, made orthogonal by Löwdin's method, and our own script averages over energy, so counts and shares are approximate.", "A shell's centre is the mean energy of the middle 80% of its filled states, over all its element's atoms, and its marks are the means around their 10% and 90% points. Its count includes its share of the bonds, so a formally empty shell has one too.", "Energies are from the Fermi level, and states are counted down to −12 eV, or −17 for Ti 3d and Si 3p. A shell may have gaps between its marks, so its centre is a mean and needn't be a level. Weight in a distant band can pull a mark far out, and the centre too.", "Densities of states are of both spins, and are converged to about 5%, except beside narrow peaks and in dips. Those at the Fermi level are averaged over about 0.1 eV, so beside a steep edge they take in its tail.", "The rest of the states lies in shells that aren't named, such as most elements' outer s, or in no orbital, as between the atoms. Most metals' empty p shells aren't projected on, so their neighbours' counts and shares take in part of that weight.", "The empty d shell of Ca is projected on for the shares, and not for the counts.", "The d shell of Ca is wide enough to take in part of the neighbours' states, so its weight at the Fermi level can be too high."], "structure": {"cell": {"a": 9.933, "c": 3.245}, "sites": [["Ca", "4g", 0.1734, 0.6734, 0], ["Ti", "2a", 0, 0, 0], ["Rh", "2c", 0, 0.5, 0.5], ["Rh", "8j", 0.0678, 0.2089, 0.5], ["Si", "4g", 0.3743, 0.8743, 0]], "relaxed_in": "r²SCAN", "starting_structure": "a calculated one from the Alexandria database"}, "values": {"filled_shells": {"Ti 3d": {"electrons_per_atom": 2.7, "centre_eV": -2.32, "lower_mark_eV": -4.1, "upper_mark_eV": -0.5}, "Rh 4d": {"electrons_per_atom": 8.5, "centre_eV": -2.93, "lower_mark_eV": -4.9, "upper_mark_eV": -1.5}, "Si 3p": {"electrons_per_atom": 2.8, "centre_eV": -4.37, "lower_mark_eV": -6.1, "upper_mark_eV": -1.2}}, "states_at_the_fermi_level_per_eV_per_atom": 0.3, "mean_states_per_eV_per_atom_in_ranges_from_the_fermi_level": {"−1.5 to 0 eV": 0.47, "−0.3 to 0 eV": 0.3, "0 to 0.3 eV": 0.34, "0 to 1.5 eV": 0.72}, "shares_at_the_fermi_level_percent": {"Rh 4d": 52, "Ti 3d": 19, "Si 3p": 10, "Ca 3d": 6, "the rest": 13}, "states_at_the_fermi_level_per_eV_per_atom_of_its_element": {"Ca 3d": 0.096, "Ti 3d": 0.56, "Rh 4d": 0.31, "Si 3p": 0.15}}, "ground_state": {"method": "r²SCAN", "program": "our DFT code", "energy_above_hull_meV_per_atom": 61, "magnetic_order": "none"}, "notes_on_the_results": {"notes": ["Within 1.5 eV of the Fermi level the density of states, per eV and atom and averaged over about 0.1 eV, is highest (1.07) at the lower end of that range. Within 1.5 eV of the Fermi level it is lowest (0.30) at −0.10 eV."]}, "run_times": {"this_property": ["Our DFT code, r²SCAN single point with density of states, 2 runs (20 atoms, 176 k-points, 980-point k-mesh for the density of states): 57 to 66 s each on 16 vCPUs (Intel Xeon).", "Of these, the runs added for the analysis of the shells (methods run: r²SCAN) used 18 vCPU-minutes.", "Of these, the runs added for the analysis of the Fermi level (methods run: r²SCAN) used 15 vCPU-minutes.", "A calculation may also rest on runs that weren't added for it."]}}